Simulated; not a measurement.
{"property": "adsorption energy", "adsorbate": "C2H6", "adsorbate_name": "ethane", "adsorbate_formula": "C2H6", "surface": "α-cristobalite SiO₂(101) with 4.9 single silanols per nm²", "series": ["Adsorption of ethyl compounds, EtX, on α-cristobalite SiO₂(101) with 4.9 single silanols per nm², changing the head group X", "Adsorption of the C2 hydrocarbons on α-cristobalite SiO₂(101) with 4.9 single silanols per nm², changing the order of the C–C bond", "Adsorption of the straight alkanes on α-cristobalite SiO₂(101) with 4.9 single silanols per nm², changing the chain's length", "Adsorption of C2H6 on hydroxylated crystalline oxides, changing the oxide", "Adsorption of C2H6 on hydroxylated SiO₂, changing its form and face", "Adsorption of C2H6 on the metals, nitrides and oxides that meet in selective deposition, changing the surface", "Adsorption of C2H6 on α-cristobalite SiO₂(101), changing how the surface is ended"], "definition": "The energy of the slab with one adsorbate, less those of the relaxed clean slab and the free adsorbate, so that a negative one means binding. It has no zero-point, thermal or spin–orbit term.", "method": "Plane-wave PAW DFT, with a dipole correction and Gaussian smearing of 0.01 eV, extrapolated to none. r²SCAN+rVV10 relaxed the slabs at a cutoff of 570 eV with the Γ point. rev-vdW-DF2, RPBE-D3, HSE06-D3 and ωB97M-V are self-consistent single points on those structures, at 510 eV (570 for ωB97M-V). D3 is the dftd3 library's, with zero damping for RPBE and Becke–Johnson damping for HSE06. The free adsorbate is in a box, at Γ. The DFT code's cutoffs are the middle of a smooth edge, and its single points have its search for lower electronic states. The slab's runs have no spin, and that with the adsorbate was tested for a magnetic state.", "slab": "The slab was cut from the bulk crystal, with two sheets of tetrahedra. Its lowest layers are held at the bulk's places, and their cut bonds are capped with H. Its top was annealed with the learned potential PET-MAD-S 1.6, and r²SCAN+rVV10 then chose among several forms. Its cell has 64 O, 32 Si and 16 H, and one adsorbate on one side, which is 0.61 per nm².", "search": "The learned potential PET-MAD with D3 proposed poses from 80 starts and 48 further moves. DFT took a few steps in 10 trials, and went on to relax 4. The search was for the whole molecule, and didn't look for its reactions, whose products may lie much lower. Starts were put in contact, so a barrier may lie between the gas and a structure here.", "known_errors": "Against 14 measured energies of small molecules on hydroxylated silica, r²SCAN+rVV10 failed our check. It missed them by 0.51 eV on average (95% of their mean), mostly binding too strongly, and changes between like cases by 0.30 eV (326%). The other methods' errors in the energies were 83% in rev-vdW-DF2, 78% in RPBE-D3, 101% in HSE06-D3 and 93% in ωB97M-V. All but one of those cases set a powder against the best site of a small patch of glass, which has deep hollows and strained Si. They leave out additions across a Si–O bond, by a rule made after the first results. On quartz, the one crystal, r²SCAN+rVV10's error was 5%. In 76 adsorptions of molecules on silicon and, less often, its oxide and nitride, mostly weak ones, the mean differences from our values corrected to CCSD(T) were 8% (0.05 eV) for r²SCAN+rVV10, 10% for rev-vdW-DF2, 12% for ωB97M-V, 15% for RPBE-D3 and 17% for HSE06-D3. In 70 random cases, two searches that were at least as thorough as this one differed by over 0.05 eV in five (by up to 1.2 eV, or about 50%), and in a sixth only one of them found a minimum with the molecule whole. So a lower structure is missed in a few per cent or more. In 25 cases, 1.3 to 2 times the area moved the energy by 0.02 eV on average (1%), and 0.19 at most. In 27 cases on nine crystalline faces, a slab half as thick again moved it by 0.01 eV on average (1%) and 0.08 at most, but on rutile TiO₂(110) the thickness moved it by up to 0.3 eV (12%).", "adsorption_energy_eV": {"r²SCAN+rVV10": -0.25, "rev-vdW-DF2": -0.21, "RPBE-D3": -0.23, "HSE06-D3": -0.26, "ωB97M-V": -0.26}, "agreement": "The 5 functionals agree on the sign. They span 0.05 eV, or 20% of r²SCAN+rVV10's value.", "in_r²SCAN+rVV10": {"geometry": {"about": "A bond here is a distance within 0.4 Å of the sum of two covalent radii, or 0.3 Å with H.", "binding": "No atom of it is within bonding distance of the surface, and it has no ordinary hydrogen bond.", "pair_that_comes_nearest_to_a_bond_ang": {"adsorbate H to surface O": 2.71}, "height_of_its_lowest_C_over_the_outermost_O_ang": 1.16, "its_most_changed_bonds_free_and_adsorbed_ang": {"C–H": [[1.091, 1.092], [1.091, 1.092], [1.091, 1.092], [1.091, 1.092]], "C–C": [[1.522, 1.522]]}, "largest_move_in_the_slab_but_for_H_ang": {"O": 0.05}, "shortest_distance_to_its_periodic_images_ang": 10.0}, "parts_of_the_energy_eV": {"straining_the_slab": 0.0, "straining_the_adsorbate": 0.0, "joining_the_two_in_those_shapes": -0.25}, "rVV10's_term_within_the_whole_eV": -0.16, "bader_charges_e": {"net_on_the_adsorbate's_atoms": 0.0}, "dipole_of_the_free_adsorbate_debye": 0.0, "shift_of_the_vacuum_level_on_adsorption_eV": -0.02, "structure": {"about": "In Å, from the slab's nearest atom, with z along the outward normal.", "cell_ang": [[12.857, 0.0, 0.0], [-2.052, 12.692, 0.0], [0.0, 0.0, 29.0]], "adsorbate": ["C 0.38 3.39 3.39", "C 0.92 2.05 2.92", "H 0.71 3.62 4.40", "H -0.71 3.41 3.38", "H 0.73 4.20 2.74", "H 0.59 1.23 3.57", "H 2.02 2.04 2.92", "H 0.60 1.82 1.91"], "nearest_atoms_of_the_slab": ["O 0.00 0.00 0.00", "O -1.14 3.33 0.43", "O 3.19 4.55 1.45", "O 1.40 3.49 -0.24", "O 2.59 0.13 0.44", "H -2.26 0.82 2.02", "O -2.74 1.62 1.78", "Si 1.32 -0.86 0.35", "O 0.05 5.67 -0.14", "Si -0.07 4.10 -0.51", "O 0.97 -1.60 1.76", "Si -2.40 2.32 0.35", "H 4.10 4.51 1.78", "O 3.76 2.48 -0.13", "Si 2.95 3.87 -0.01", "H 0.35 7.68 1.79", "H 3.04 7.06 1.93"]}}, "orbital_levels_from_the_vacuum_eV": {"about": "A thin slab's edges differ from a thick crystal's, and may be those of either face. An empty level within 1.2 eV of the vacuum is left out.", "r²SCAN+rVV10": {"clean_slab_over_the_whole_zone": {"highest_filled": -8.31, "lowest_empty": -1.59}, "free_adsorbate": {"highest_filled": -8.42}, "with_the_adsorbate_on_the_mesh": {"highest_filled": -8.28, "lowest_empty": -1.56, "shares_of_those_on_the_adsorbate": [0.05, 0.04]}}, "HSE06": {"clean_slab_over_the_whole_zone": {"highest_filled": -9.17, "lowest_empty": -1.4}, "free_adsorbate": {"highest_filled": -9.18}, "with_the_adsorbate_on_the_mesh": {"highest_filled": -9.04, "lowest_empty": -1.37, "shares_of_those_on_the_adsorbate": [0.93, 0.07]}}}, "runs_below": "They are those on the slab with its adsorbate, and any that ran out of memory. The references' had like inputs, and are left out with their warnings. The first steps were stopped after six on purpose, which the DFT code can call a failure.", "run_times": ["search for poses with the learned potential PET-MAD-S 1.6.0 and D3 (120 atoms): 1,842 s on 16 vCPUs (AMD EPYC).", "r²SCAN+rVV10 first steps from several poses in the DFT code, 3 runs (120 atoms): 191 to 352 s each on 8 vCPUs (AMD EPYC).", "r²SCAN+rVV10 relaxation, 4 runs (120 atoms): 44 to 167 s each on 8 vCPUs (AMD EPYC).", "r²SCAN+rVV10 single point, 2 runs (120 atoms): 147 to 168 s each on 8 vCPUs (AMD EPYC, Intel Xeon).", "rev-vdW-DF2 and RPBE single points (120 atoms): 56 s on 8 vCPUs (AMD EPYC).", "HSE06 single point (120 atoms): 19 s on one H200.", "ωB97M-V single point (120 atoms): 22 s on one H200."]}